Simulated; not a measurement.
{"formula": "BiAs", "space_group": "R3m", "property": "relaxed structure and formation energy", "method": {"name": "r²SCAN+rVV10", "program": "dft", "known_error": "On compounds with a large volume per atom in our tests, it missed measured formation enthalpies by 0.06 eV per atom and volumes by 1.7% on average. Its competing phases and elements may have used one too. Put on one zero, their energies agreed within 0.13 meV per atom in nine of ten, but about one magnetic run in fifty ended in another state."}, "notes": ["A learned potential took the relaxation's first steps, and DFT finished it. No distortion of lower symmetry was looked for, except any that an order of spins or orbitals brings, so the crystal may be unstable against one.", "The values with spin–orbit coupling rest on a further run, with no atom moved. All the others leave it out. In our tests on four compounds of Pb, formation energies lay 0.12 eV per atom below measured enthalpies on average without the coupling, and 0.03 below with it.", "The hull is built from a list of measured and predicted phases of these elements, in the same method. Most of those were relaxed by a learned potential and then loosely by DFT, which in a few left the potential's cell as it was.", "Without spin–orbit coupling, which lowers free atoms of Tl, Pb, Bi and Po, the cohesive energy is too high.", "The formation energy is relative to rhombohedral Bi and grey As.", "Our list of phases has no other structure of this formula, so none was compared."], "caution": "Some of these results are doubtful; see the notes after them.", "values": {"formation_energy_eV_per_atom": -0.042, "energy_above_hull_meV_per_atom": 0, "cohesive_energy_eV_per_atom": 2.85, "band_gap_eV": 0.0, "states_at_fermi_level_per_eV_per_atom": 0.02, "unenhanced_sommerfeld_coefficient_mJ_per_K2_per_mol_of_atoms": 0.06, "density_g_per_cm3": 8.44, "volume_Å3_per_atom": 27.93, "magnetic_order": "none", "formation_energy_with_spin_orbit_eV_per_atom": 0.02, "band_gap_with_spin_orbit_eV": 0.0, "states_at_fermi_level_with_spin_orbit_per_eV_per_atom": 0.06, "dimensions_of_bonding": 3, "is_polar": true, "nearest_neighbours_Å": {"Bi–As": 2.81}, "neighbours": {"Bi": "6 As (3 at 2.81 and 3 at 3.29 Å)", "As": "6 Bi (3 at 2.81 and 3 at 3.29 Å)"}, "lowest_mixture_of_other_formulas": [{"formula": "As", "share_of_atoms": 0.5}, {"formula": "Bi", "share_of_atoms": 0.5}], "energy_above_that_mixture_meV_per_atom": -42}, "structure": {"cell": {"a": 4.181, "c": 11.07}, "sites": [["Bi", "3a", 0, 0, 0], ["As", "3a", 0, 0, 0.4641]], "relaxed_in": "r²SCAN+rVV10", "before_relaxation": {"source": "a calculated one, made by putting other elements into a structure from the Materials Project or the Crystallography Open Database and relaxing it with the learned potential PET-OMat", "space_group": "R3m", "cell": {"a": 4.219, "c": 11.254}, "sites": [["Bi", "3a", 0, 0, 0], ["As", "3a", 0, 0, 0.4647]]}}, "notes_on_the_results": {"notes": ["Its filled and empty bands overlap or come close between the points of the k-mesh that was tried first. So its energy is from a series of denser meshes, the last two of which agree within 1 meV per atom.", "The states at the Fermi level are averaged over about 0.1 eV. Its bands overlap so little that this average may be what gives it most of them, so they and the Sommerfeld coefficient are only rough.", "Through its 6 As, Bi shares edges with 12 Bi, and corners with 6 Bi (Bi–As–Bi 168°).", "The strongest bonds, judged by their lengths, form layers, but the longer bonds between those, of which the shortest is Bi–As at 3.29 Å, add up to enough for the network to count as three-dimensional. They wouldn't if all were about 0.1 Å longer, so calling it three-dimensional says little about how firmly the layers hold.", "The relaxed crystal is itself among the listed phases, one built by analogy with a form of SbAs.", "No moments survive from a start with parallel spins.", "It has no gap, as the valence and conduction bands overlap, by at least 0.03 eV.", "With spin–orbit coupling it has no gap, as the valence and conduction bands overlap by at least 0.13 eV. Without it there is none, as they overlap by at least 0.03 eV. The two overlaps come from different k-points, so a change in them needn't all be the coupling's.", "Its bands, in r²SCAN+rVV10, touch or overlap only slightly, and that functional can close a real gap."]}, "run_times": {"relaxation_and_ground_state": ["r²SCAN+rVV10 single point, 2 runs (2 atoms): 7 s (196 k-points, spin-polarised) and 39 s (22×22×22 k-mesh) on 4 vCPUs (Intel Xeon).", "r²SCAN+rVV10 relaxation, 5 runs (2 atoms): from 5 s (7×7×7 k-mesh, 2 steps) to 67 s (22×22×22 k-mesh, 5 steps) on 4 vCPUs, summing to 2.3 min.", "r²SCAN+rVV10 single point with band energies, 8 runs (2 atoms): from 3 s (432 k-points, bands at 27 k-points) to 34 s (800 k-points, bands at 1,314 k-points) on 4 vCPUs, summing to 90 s.", "r²SCAN+rVV10 single point with density of states (2 atoms, 14×14×14 k-mesh): 16 s on 4 vCPUs (Intel Xeon).", "r²SCAN+rVV10+SOC single point with density of states (2 atoms, 14×14×14 k-mesh): 34 s on 4 vCPUs (Intel Xeon).", "r²SCAN+rVV10+SOC single point with band energies (2 atoms, 14×14×14 k-mesh, bands at 10 k-points): 28 s on 4 vCPUs (Intel Xeon).", "Together these used 23 vCPU-minutes."]}}